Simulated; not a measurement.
{"formula": "Ga4TiO8", "space_group": "C2/m", "property": "point defect", "of": {"defect": "interstitial O"}, "method": {"name": "r²SCAN supercell at one k-point, searched from several starting structures in PBEsol, corrected for its size, and set against HSE06's band edges", "program": "VASP 6.6.1, with our DFT code for the band edges and the permittivity, and pydefect 0.10.1 for the correction"}, "notes": ["Charges from +4 to −2 were calculated, in a supercell of 65 atoms whose images lie 9.5 Å apart. There, at one mean-value k-point, away from Γ, VASP relaxed 25 defect structures with PBEsol, and then, with r²SCAN, the best at each charge that the defect held. A relaxation stops, often at its first step in the second functional, once it is predicted to gain under 4 meV more in the first or 8 meV in the second, and that gain is counted. One that runs out of steps may have up to 50 meV left. The size correction (after Kumagai and Oba) uses a static permittivity of 10 to 79 by axis.", "Each charge's spin was chosen at a k-point that splits degenerate levels, and in PBEsol unless another came close there, so a higher one may be the true one. Only its likeliest places were calculated, so a lower one may have been missed. Only the nearest neighbours are listed, so longer bonds may be left out. In such a compound of Ti, HSE06's gap may be too wide as well as too narrow, and the levels' depths err with it. The edges' error also passes into the formation energies of charged states, and of those with a shallow or localised carrier.", "The remaining notes are on the crystal's structure and ground state.", "The gap in r²SCAN is typically 20 to 30% too narrow, by our tests."], "caution": "Some of these results are doubtful; see the notes after them.", "values": {"host_band_gap_eV": 4.26, "stable_charges": [2, 1, 0, -2], "transition_levels": [{"charges": "+2/+1", "above_valence_band_eV": 1.21, "below_conduction_band_eV": 3.05}, {"charges": "+1/0", "above_valence_band_eV": 1.54, "below_conduction_band_eV": 2.72}, {"charges": "0/-2", "above_valence_band_eV": 2.32, "below_conduction_band_eV": 1.94}], "formation_energy_with_fermi_level_at_valence_band_top_eV": {"+4": 0.41, "+3": 0.35, "+2": 0.29, "+1": 1.51, "0": 3.05, "-1": 5.76, "-2": 7.68}, "formation_energy_with_fermi_level_in_mid_gap_eV": 3.05, "growth_for_these_energies": {"favours_the_defect": "most", "chemical_potentials_from_elements_at_0_K_eV": {"O": -1.1}, "in_equilibrium_with": ["O₂ gas at 1000 K and 1 bar"]}, "opposite_growth": {"chemical_potentials_from_elements_at_0_K_eV": {"O": -3.36}, "in_equilibrium_with": ["solid Ga₂O₃ from the Materials Project", "solid GaO from our own calculations"], "adds_to_formation_energy_eV": 2.26}, "unpaired_electrons": {"+2": null, "+1": 1, "0": 0, "-2": 0}, "capture_of_a_carrier": {"charge_before": -1, "captures": "electron", "zero_phonon_line_eV": 2.34, "relaxation_energy_eV": 1.43, "mean_phonon_energy_meV": 70, "huang_rhys_factor": 20.5, "classical_barrier_to_nonradiative_capture_eV": 0.14, "emission_peak_if_radiative_eV": 0.91, "emission_width_at_300_K_eV": 0.8}}, "structure": {"cell": {"a": 12.234, "b": 3.023, "c": 9.495, "beta": 124.29}, "sites": [["Ga", "4i", 0.2402, 0, 0.6362], ["Ga", "4i", 0.4642, 0, 0.2877], ["Ti", "2a", 0, 0, 0], ["O", "4i", 0.1076, 0, 0.6891], ["O", "4i", 0.1657, 0, 0.2202], ["O", "4i", 0.3547, 0, 0.5406], ["O", "4i", 0.4428, 0, 0.0794]], "relaxed_in": "r²SCAN", "starting_structure": "a calculated one from the Materials Project"}, "ground_state": {"method": "r²SCAN", "program": "our DFT code", "energy_above_hull_meV_per_atom": 5, "magnetic_order": "none"}, "notes_on_the_results": {"notes": ["Aligned by the mean electrostatic potential, HSE06's valence-band top lies 0.79 eV below r²SCAN's, and its conduction-band bottom 0.51 eV above r²SCAN's, whose gap is 2.97 eV with the supercell's settings. Unless it is said below, a deep level stays put while those edges move, so its depth changes by that edge's shift.", "The level (0/−2) takes more than one electron at once (negative U), and there the charge −1 lies 0.40 eV higher.", "At a charge of −2, it has 3 Ga at 1.87 to 2.13 Å and 1 Ti at 2.20 Å, and one Ga atom has moved 1.5 Å towards it. At a charge of 0, it has 1 O at 1.49 Å. At a charge of +1, with one unpaired electron and 58% of the atoms' spin on one O, it has 1 O at 1.39 Å. At a charge of +2, it has 2 O at 1.44 to 1.53 Å.", "At a charge of +4 it or the atoms near it can rearrange, but the best such structure that was found misses being stable by 0.12 eV where it comes nearest: it has 1 O at 1.22 Å, and one Ga atom has moved 1.2 Å away from it.", "These energies put the crystal 5 meV per atom above its competing phases of other formulas, which is within the functional's error, so it is taken as level with them, which narrows the chemical potentials' range or fixes them. From its element at 0 K, whatever else that would form, it costs 1.10 eV less.", "At a charge of −1 the defect can capture an electron from the conduction-band bottom, which frees 2.34 eV. The atoms then move, by 4.1 amu^½ Å in mass-weighted distance, and give 1.43 eV to phonons, so the emission peaks at 0.91 eV. Of that relaxation, 0.41 eV is the correction for the cell's size, mostly for the ions' polarisation beyond it. The motion and its forces are only those within the cell. By the forces that set off that motion, the phonons' mean energy is 70 meV, and so the Huang–Rhys factor is 21. That makes the band 0.74 eV wide at half its height in the cold, and 0.80 eV at 300 K. The two states' parabolas cross 0.14 eV up, which is the classical barrier to capture without light. Any error in HSE06's gap passes into these energies. This capture is at the level (−1/−2), 1.92 eV above the valence-band top and 2.34 eV below the conduction-band bottom. That isn't among the levels above, since the state at a charge of −1 misses being stable by 0.40 eV where it comes nearest. In that state, with one unpaired electron and 83% of the atoms' spin on two O, it has 2 Ga at 1.89 to 2.25 Å, 1 O at 2.03 Å and 1 Ti at 2.10 Å, and one Ga atom has moved 1.3 Å towards it. Stiff modes rule the phonons' mean energy, so the Huang–Rhys factor is a lower bound. The electron is taken from its band's edge, though by this method it first traps itself in this crystal, by 0.54 eV, which would lower the zero-phonon line by as much. In our tests in GaN, this method's emission peaks were 0.15 to 0.9 eV too low.", "The spin isn't settled, since with two unpaired electrons the charge of +2 lies only about 0.08 eV higher than with none.", "O₂ is taken as no richer than at 1000 K and 1 bar, and all else is at 0 K. With the Fermi level less than 0.42 eV below the conduction-band bottom its energy is below zero, so it would form until it had pushed the Fermi level back."], "on_the_method": {"known_error": "This sort of defect wasn't checked systematically, but donors' levels deeper than 0.1 eV were 0.4 eV from measured ones on average, and anion vacancies' 0.6 eV; formation energies were 0.5 eV off for Schottky and Frenkel pairs, nearly all in halides, and a like calculation of neutral oxygen vacancies was 0.8 eV off."}}, "run_times": {"this_property": ["Our DFT code, r²SCAN single point (13 atoms, 81 k-points): 9 s on 4 vCPUs (AMD EPYC).", "Our DFT code, HSE06 single point with band energies (13 atoms, 81 k-points, bands at 1 k-point): 51 s on 16 vCPUs (AMD EPYC).", "Our DFT code, r²SCAN single point with band energies (13 atoms, 135 k-points, bands at 4 k-points): 10 s on 4 vCPUs (AMD EPYC).", "Our DFT code, r²SCAN DFPT Γ-point phonons, permittivity and Born charges with their ground state (13 atoms, 81 k-points, further k-points of its own for the field's response): 31 s on 16 vCPUs (AMD EPYC).", "Our DFT code, r²SCAN DFPT Γ-point phonons with their ground state (13 atoms, 240 k-points): 30 s on 16 vCPUs (AMD EPYC).", "pydefect, finite-size charge corrections, 29 runs: 2 to 4 s each on 4 vCPUs (AMD EPYC), summing to 83 s.", "Its runs, timed or not, include those on the perfect crystal, and any on an element, but not those behind its hull of competing phases."]}}